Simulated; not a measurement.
{"formula": "Ti6ZnBi", "space_group": "P-6m2", "property": "optical response and colour of a metal", "method": {"name": "r²SCAN", "program": "dft", "known_error": "In our tests on 21 metals, its reflectance near 633 nm missed the measured one by 4 percentage points in the median, but by 19 to 28 in copper, TiN and AuAl₂, and in an earlier test by 38 in VN."}, "notes": ["The spectrum is that of independent particles, without local fields or spin–orbit coupling. The free electrons' damping isn't calculated, but taken as 0.1 eV. The transitions between bands are smeared by 0.1 eV, and their lifetimes, which would smooth peaks and dips, are left out.", "A reflectance is a flat surface's at normal incidence, and the colour is that of its mirror reflection in daylight. They and ε are means over polarisations. The film is free-standing and has that mean ε, and the sunlight is AM1.5G. The sphere is far smaller than the wavelength, and a value for a range is a mean over photon energy.", "These are the figures of the magnetic order that is given, and can change much with that order. The plasma energy and colour can be far off if the moments are false.", "The lowest plasmon is taken as the first energy at which ε₁ rises through zero with an ε₂ under 2, or under 5 if that zero is sharp. The strongest peak of energy loss can lie far higher. Over 8 eV ε₁ often grazes zero, so the plasmon can be many eV wide, and another zero could have counted. Its energy hasn't been tested against measurement."], "caution": "The crystal's structure or ground state is in some doubt; see the notes after the results.", "values": {"unscreened_plasma_energy_of_free_electrons_eV": 2.22, "least_unscreened_plasma_energy_over_polarisations_eV": 1.81, "polarisation_of_plasmon_and_onset": "along c", "lowest_plasmon_eV": 16.7, "interband_onset_eV": null, "reflectance_percent": {"450 nm": 47, "550 nm": 54, "633 nm": 56, "650 nm": 56}, "permittivity_at_633_nm": {"ε1": -0.75, "ε2": 21}, "interband_ε2": {"0.5 eV": 70, "0.75 eV": 56, "1 eV": 46, "1.25 eV": 34, "1.5 eV": 27, "2 eV": 21, "3 eV": 14, "5 eV": 9.0}, "plasmonic_quality_−ε1/ε2_at_633_nm": 0.04, "colour_CIELAB": {"L*": 78, "a*": -1, "b*": 6, "C*": 6}, "sunlight_absorbed_by_an_opaque_piece_percent": 42, "daylight_through_a_10_nm_film_percent": 24, "width_of_hyperbolic_range_eV": 0.0, "absorption_of_a_small_sphere_in_water_um2_per_um3": {"400 to 700 nm": 16, "700 to 1350 nm": 4.7}, "mean_interband_ε2_from_800_to_2500_nm": 46}, "structure": {"cell": {"a": 5.84, "c": 4.778}, "sites": [["Ti", "3j", 0.5053, 0.4947, 0], ["Ti", "3k", 0.8339, 0.1661, 0.5], ["Zn", "1a", 0, 0, 0], ["Bi", "1d", "1/3", "2/3", 0.5]], "relaxed_in": "r²SCAN", "starting_structure": "a calculated one from the Alexandria database"}, "ground_state": {"method": "r²SCAN", "program": "dft", "energy_above_hull_meV_per_atom": 57, "magnetic_order": "ferrimagnetic"}, "notes_on_the_results": {"notes": ["The free electrons' plasma energy is 2.22 eV (1.8 across c and 2.9 along c). The plasmon is given for light polarised along c, where the crystal conducts best. That polarisation's ε₁ first rises through zero at 0.39 eV, but with an ε₂ of 75 that is too damped to count as a plasmon. The lowest zero that is sharp, or has little loss, is the plasmon at 16.70 eV.", "For light polarised along c, the ε₂ of the transitions between bands is already over 1 at 0.3 eV, the lowest energy that is looked at, so no onset is given. A clear window, in which it stays under 1 just above the plasmon, is looked for only where the plasmon lies under 5 eV.", "At 633 nm, by axis, ε is 1.6 + 22i across c and −5.5 + 18i along c. Depending on the polarisation, it reflects 54% across c and 59% along c, a contrast of 4 points by the unrounded values.", "The absorption of a small sphere of it in water has no strong, clear peak between 0.5 and 5 eV, but rises to 53 μm² per μm³ by 5 eV. The sphere's plasmon needs ε₁ near −3.5 and a small ε₂.", "From 4.50 eV to 5.19 eV, ε₁ is negative for one polarisation and positive for another, and that is the widest of several such stretches. But to count as hyperbolic it has to be larger in size than ε₂ in both, and no such range is 0.05 eV wide. Within that stretch it comes nearest at 5.00 eV, where ε is −0.79 + 8.6i across c and 0.90 + 9.9i along c.", "The remaining notes are on the crystal's structure and ground state.", "DFT often gives a metal weak moments that the real one lacks, so this one's may not be real."]}, "run_times": {"this_property": ["r²SCAN single point with independent-particle optics (8 atoms, 891 k-points, 123 bands, k·p interpolation between the k-points, spin-polarised): 5.2 min on 4 vCPUs (Intel Xeon)."]}}